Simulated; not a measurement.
{"step": "CH2N* → HCN* + H*", "face": "η₂-CuAl(001)", "about": "Part of a network of reactions for the thermal atomic layer deposition of CuAl on itself. The slab was cut from the crystal at rev-vdW-DF2's lattice (a = 12.064, b = 4.085, c = 6.914 Å), and is 11.3 Å thick, with its lowest 70% of atoms held and Al and Cu outermost. That cell is monoclinic, with β = 124.9°. In rev-vdW-DF2 it had the lowest surface energy of 43 endings of 6 low-index faces that aren't polar, each in its smallest cell, at chemical potentials midway between those of the film's equilibria with its two neighbouring solids. In rev-vdW-DF2's tests of this slab with Cl, CO and an adatom, a finer k-mesh than the energies' moved an energy of adsorption by up to 0.02 eV (1.6%), a wider cell (where the site was the same) by 0.01 eV (1.1%), and more held layers by 0.05 eV (3.6%), where the percentages are of those energies' mean size. The film is taken to be this form of the crystal, though it may grow in another, or be amorphous.", "method": "Plane-wave PAW DFT in our DFT code. rev-vdW-DF2 made the structures and vibrations, from starts that learned potentials proposed, and r²SCAN+rVV10, optB88-vdW and RPBE are single points on those structures. optB88-vdW is close kin to rev-vdW-DF2, so their agreement shows little, and RPBE has no dispersion, so it binds large fragments too weakly. A star marks what is adsorbed. Each fragment is alone in its cell on a clean face, where a film that grows is crowded and rough. Energies are electronic, with no zero-point energy unless they say so. The slab is Al60Cu55, with its lowest 80 atoms held, in a cell of 1.23 nm² by 27.5 Å, with a dipole correction. Its k-mesh is 2×2 shifted for structures and 3×3 shifted for energies, which are extrapolated from a Gaussian smearing of 0.2 eV. Each energy had a search for lower electronic states. rev-vdW-DF2's also tested for a magnet, and the other methods have spin only where it found one. Wavenumbers are with the slab held still, so by the reduced mass the stretch of a bond to one of its atoms is too low, by up to about half where that atom is much the lighter. Reactants and products are each at their lowest found, and apart, from runs that aren't among those timed here. Atoms count as bonded within 1.22 times the sum of their covalent radii plus 0.1 Å, and hollows of different stacking aren't told apart.", "search": "The learned potential PET-MAD began 18 scans and 40 guesses with the bonds half made, and refined the lowest, which it also tried at 24 other places. Another learned potential climbed from 32 copies of the lowest tops. DFT tried 3 of the lowest paths, and a lower one may exist. Moves between sites and conformers are taken to be faster than the step. One calculator jumped between all these structures, which is the likely cause of any warning on its trajectory's energy.", "known_errors": ["Against 15 barriers of small molecules on Ru, Rh, Ir and NiAl, derived from measurements (three are those of functionals that match molecular beams, one of them RPBE), the mean absolute error was 0.41 eV (46% of the mean size) in rev-vdW-DF2, 0.50 (55%) in r²SCAN+rVV10, 0.35 (39%) in optB88-vdW and 0.16 (18%) in RPBE. On average rev-vdW-DF2 put the 7 from the gas 0.56 eV (77%) too low, the 5 splittings on the surface 0.29 eV (31%) too low and the 3 recombinations 0.28 eV (22%) too high. In rev-vdW-DF2, 29 differences between them of over 0.2 eV (0.87 on average) were 58% off, and 86% had the right sign. So rev-vdW-DF2 missed our pass mark (0.2 eV and 25%, with differences under 50% off and 85% right in sign). RPBE met it. Trends between faces are barely tested. No measured case had a halogen, a precursor or a large ligand, or was on Mo or a silicide.", "A random 162 steps were searched again on PET-MAD alone, about three times as hard and from another seed. In rev-vdW-DF2 its top was over 0.1 eV lower (about 14% of a typical barrier) in 24, and that much higher in 11. Only 10 of the lower ones were converged saddles that lead to the products, and those were at most 0.5 eV lower.", "As a test of the program alone, VASP made r²SCAN+rVV10 single points on the same structures for 1099 steps of smaller fragments without spin. Its barriers differed from our DFT code's by a mean 0.004 eV (0.6% of their mean size), and by at most 0.03."], "outcome": "The top is a saddle that was converged on DFT's forces, with a negative curvature along its mode. DFT relaxations from its two sides gave the structures before and after it. Those could stop at 0.05 eV/Å, so either may be a shelf and no true minimum.", "top_above_the_reactants_eV": {"rev-vdW-DF2": 1.25, "r²SCAN+rVV10": 1.42, "optB88-vdW": 1.23, "RPBE": 1.38, "range": "0.19 eV, 14% of their mean size (0.19 eV without RPBE)"}, "reaction_energy_eV": {"rev-vdW-DF2": 0.61, "r²SCAN+rVV10": 0.72, "optB88-vdW": 0.51, "RPBE": 0.66, "range": "0.21 eV, 34% of their mean size (0.21 eV without RPBE)", "signs": "agree"}, "rates": {"about": "By transition-state theory, at kT/h over the highest in free energy of the top and the two sides, with no tunnelling, diffusion or count of equivalent paths. Where two fragments meet, a constant is per site, and is to be multiplied by both coverages. The adsorbate's atoms vibrate harmonically on a rigid slab, with imaginary modes and those under 50 cm⁻¹ raised to that, which understates the entropy of what is loosely bound.", "°C": [200, 300, 400], "forward": {"rev-vdW-DF2_zero_point_change_to_the_top_eV": -0.2, "rev-vdW-DF2_prefactor_over_the_top_at_300_°C_per_s": "4.2e+12", "log10_rate_constant_per_s": {"rev-vdW-DF2": [1.4, 3.4, 4.8], "r²SCAN+rVV10": [-0.4, 2.0, 3.6], "optB88-vdW": [1.7, 3.6, 5.0], "RPBE": [0.0, 2.3, 3.9], "range": [2.1, 1.6, 1.4], "range_without_RPBE": [2.1, 1.6, 1.4]}}, "backward": {"rev-vdW-DF2_zero_point_change_to_the_top_eV": -0.04, "rev-vdW-DF2_prefactor_over_the_top_at_300_°C_per_s": "5.1e+12", "log10_rate_constant_per_s": {"rev-vdW-DF2": [6.3, 7.4, 8.2], "r²SCAN+rVV10": [5.7, 7.0, 7.8], "optB88-vdW": [5.5, 6.8, 7.7], "RPBE": [5.5, 6.8, 7.7], "range": [0.8, 0.6, 0.5], "range_without_RPBE": [0.8, 0.6, 0.5]}}}, "in_rev-vdW-DF2": {"apart": {"CH2N*": "N to 2 Al", "HCN*": "C to 1 Al; N to 1 Al", "H*": "H to 1 Al"}, "along_the_path": {"before": {"eV_against_the_top_on_the_structures_mesh": -1.21, "parting_C1–H2_Å": 1.1, "bonded": "N to 2 Al"}, "top": {"eV_against_the_top_on_the_structures_mesh": 0.0, "parting_C1–H2_Å": 1.53, "bonded": "C to 1 Al; H to 1 Al; N to 1 Al"}, "after": {"eV_against_the_top_on_the_structures_mesh": -0.49, "parting_C1–H2_Å": 3.06, "bonded": "C to 1 Al; H to 1 Al; N to 1 Al"}}, "at_the_top": {"bonds_to_the_slab_Å": {"C1–Al(s)": [2.11], "H2–Al(s)": [1.79], "N4–Al(s)": [1.84]}, "own_bonds_Å": {"C1–H3": 1.11, "C1–N4": 1.29}, "bader_charge_e": -1.7, "bader_charges_e": {"C1": 0.15, "H2": -0.43, "H3": 0.05, "N4": -1.47}, "work_function_eV": {"clean": 4.09, "with_it": 4.36}, "largest_move_of_a_slab_atom_Å": 0.49, "wavenumbers_cm-1": "805i 166 176 382 398 438 634 849 1042 1185 1472 2885", "structure_Å": "C1 0.00 0.00 1.91; H2 0.79 -1.25 1.48; H3 0.41 0.09 2.93; N4 -1.27 -0.06 1.69; Al(s) 0.82 0.96 0.22; Al(s) 1.07 -2.49 0.22; Al(s) -2.34 -0.49 0.26"}}, "run_times": ["a search for a fragment's poses with the learned potential PET-MAD (119 atoms): 267 s on 16 vCPUs (AMD EPYC).", "a search for a step's saddles with the learned potential PET-MAD (119 atoms): 1,749 s on 16 vCPUs (AMD EPYC).", "rev-vdW-DF2 search for a saddle and its ends in our DFT code, with the learned potential PET-MAD choosing the steps, 2 runs (119 atoms): 178 to 1,036 s each on 16 vCPUs (AMD EPYC).", "rev-vdW-DF2 relaxation of a slab in our DFT code (115 atoms): 109 s on 16 vCPUs (Intel Xeon).", "rev-vdW-DF2 single point on a slab in our DFT code, with a search for lower electronic states, 3 runs (115 to 119 atoms): 61 to 1,014 s each on 16 vCPUs (Intel Xeon).", "r²SCAN+rVV10 single point on a slab in our DFT code, with a search for lower electronic states, 2 runs (115 to 119 atoms): 171 to 420 s each on 16 vCPUs (AMD EPYC, Intel Xeon).", "optB88-vdW single point on a slab in our DFT code, with a search for lower electronic states, 2 runs (115 to 119 atoms): 198 to 266 s each on 16 vCPUs (Intel Xeon).", "RPBE single point on a slab in our DFT code, with a search for lower electronic states, 2 runs (115 to 119 atoms): 43 to 65 s each on 16 vCPUs (AMD EPYC, Intel Xeon).", "searches for saddles and their ends with a learned potential, and not DFT (119 atoms): 28 s on one shared H100.", "rev-vdW-DF2 force constants of an adsorbate by finite differences in our DFT code (119 atoms): 757 s on 16 vCPUs (AMD EPYC)."]}